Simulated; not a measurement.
{"formula": "Ni3Cu", "space_group": "Pm-3m", "property": "plasma frequency and Fermi velocity", "method": {"name": "r²SCAN", "program": "The DFT code and BoltzTraP2 26.3.1", "known_error": "In our tests on 28 metals, its plasma frequencies missed the measured ones by 13% in the median and were mostly too high, most of all in the magnets Fe and FeSn, at 1.7 and 2.6 times the measured."}, "notes": ["BoltzTraP2 interpolated the bands from 408 irreducible k-points. The sums over the Fermi surface are at 300 K, without spin–orbit coupling. The plasma frequency is Drude's, unscreened. All electrons are taken to have one mean free path λ, which isn't calculated. Correlations that make electrons heavier are left out.", "These are the figures of the magnetic order that is given, and can change much with that order.", "The remaining notes are on the crystal's structure and ground state.", "r²SCAN can give a metal moments that are too large, or that the real one lacks, and can choose the wrong order."], "caution": "The crystal's structure or ground state is in some doubt; see the notes after the results.", "values": {"plasma_frequency_eV": 6.58, "rms_fermi_velocity_1e5_m_per_s": 4.62, "resistivity_times_mean_free_path_1e-16_ohm_m2": 6.24, "spin_polarisation_of_current_percent": 32}, "structure": {"cell": {"a": 3.497}, "sites": [["Ni", "3c", 0, 0.5, 0.5], ["Cu", "1a", 0, 0, 0]], "relaxed_in": "r²SCAN", "starting_structure": "an ordered model of a disordered alloy, made by putting other elements into a structure from the Materials Project or the Crystallography Open Database and relaxing it with the learned potential PET-OMat"}, "ground_state": {"method": "r²SCAN", "program": "dft", "energy_above_hull_meV_per_atom": 54, "magnetic_order": "ferromagnetic"}, "notes_on_the_results": {"notes": ["The mean plasma frequency is 5.34 eV for the majority spin and 3.85 eV for the minority spin, which add in squares. In these sums the two spins have 0.16 and 0.67 states per eV and atom, with root-mean-square velocities of 8.48 and 3.02 × 10⁵ m/s. With one relaxation time, the current's spin polarisation is 32%, in favour of the majority spin.", "The remaining notes are on the crystal's structure and ground state.", "Another structure of this formula, one from Alexandria in space group R-3m, lies 28 meV per atom below the crystal."]}, "run_times": {"this_property": ["r²SCAN single point with band energies, 5 runs (4 atoms, 5,324 k-points, spin-polarised): from 13 s (bands at 320 k-points) to 26 s (bands at 408 k-points) on 4 vCPUs, summing to 88 s.", "BoltzTraP2, band interpolation and Boltzmann transport, 3 runs (4 atoms, 14 bands): from 28 s (84 irreducible k-points) to 32 s (168 irreducible k-points) on 4 vCPUs (Intel Xeon), summing to 89 s.", "Together these used 12 vCPU-minutes."]}}